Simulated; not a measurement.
{"subject": "Diffusion of one Mo adatom at a B step (with a triangular microfacet) of Zn(0001)", "series": ["Adatoms at a B step (with a triangular microfacet) of Zn(0001), in which the adatom changes", "Mo adatoms at a B step (with a triangular microfacet) of metals' close-packed faces, in which the substrate's metal changes"], "substrate": "The cell has Zn₁₀₈ and one adatom, in 7.78 × 18.63 Å at 90°, and is 25.9 Å high. It was cut from the hcp crystal (a = 2.594 Å in r²SCAN+rVV10, and r²SCAN+rVV10's c/a of 1.881), with close-packed rows along x, and its lowest 54 atoms are held. The slab is the vicinal (1 0 -1 8) face, whose straight steps have no kinks and lie only four or five rows apart. The clean slab was relaxed in each semilocal method, also from one random shake, which found nothing lower by over 0.02 eV. No other reconstruction was tried, whatever the real face does.", "method": {"r²SCAN+rVV10": "Plane-wave PAW in the DFT code, with a cutoff of 450 eV (the middle of a smooth one), 4 × 2 k-points shifted off Γ, Gaussian smearing of 0.15 eV extrapolated to zero, and a dipole correction. Sites and saddles were run without spin, unless a test of each found a lower magnetic state. Each site and saddle is converged to 0.03 eV/Å on DFT's own forces, and each saddle's DFT curvature along its path is negative or nearly zero, unless a doubt says otherwise. Forces had an SCF tolerance of 1e-6 eV an atom, which is looser than the default. Each energy had the default, and the program's search for lower electronic states.", "PBEsol": "Converged in the same way at its own lattice constant (+0.1%), with a cutoff of 420 eV. Its points began at r²SCAN+rVV10's, and it had no search of its own for other sites or paths.", "RPBE": "Converged in the same way at its own lattice constant (+3.2%), with a cutoff of 420 eV. Its points began at r²SCAN+rVV10's, and it had no search of its own for other sites or paths.", "search": "The learned potential PET-MAD-S v1.6.0 and then PET-OMAD-S v1.0.0, corrected to this case's 4 r²SCAN+rVV10 points, proposed the structures. From 18 unlike places it found 1 site and traced 0 paths between sites. Exchange with the surface's atoms isn't covered. Every energy here is DFT's, but which sites a saddle joins, and the stability of each point in other directions, rest on that corrected potential.", "left_out": "The energies have no zero-point or thermal part, and no spin–orbit coupling. The cell is neutral, and the surface has no defects but those named."}, "known_errors": ["Against 5 measured barriers along steps, r²SCAN+rVV10's median error is 35% (0.27 eV), and against 10 measured Ehrlich–Schwoebel barriers it is 0.15 eV (120% of their mean size), with 0.68 eV the worst. PBEsol's are 39% and 136%, and RPBE's 30% and 98%. Always guessing the median measured value would err by 18% and 0.05 eV (44%), so both miss our marks. It was noticed afterwards that one measured descent probably counts from a trap at the step's brink. Counted so, r²SCAN+rVV10's median error falls to 0.10 eV (85%), which still misses. Real steps have kinks, at which descent can be easier. On flat faces, mostly of metals, r²SCAN+rVV10's barriers have a median error of 26% against 87 measurements, which misses our mark of 20%.", "Against 26 measured adsorption energies of metal atoms, nearly all on metals, r²SCAN+rVV10's median error is 26% (0.53 eV; always guessing the measured median gives 15%), and it binds too strongly in 21. That misses our mark of 10%.", "A harder search from other starts, begun on another potential, was made for 7 random cases of this sort (1 slower one had not ended, and may do worse). It changed none of 27 barriers by over 0.03 eV, and 1 more had a value in only one of the searches. Rearranged structures are only met by chance, and it met one over 0.1 eV below the usual search's lowest in none of those cases.", "In 4 random cases at steps, one more layer with a finer k-mesh and more vacuum changed barriers by a mean of 0.02 eV (4% of their mean size) and at most 0.05 eV, and adsorption energies by a mean of 0.01 eV (1% or less of their mean size) and at most 0.01 eV. It changed one case's Ehrlich–Schwoebel barriers by more, from +0.09 to -0.06 eV by a hop, and from -0.07 to -0.16 by exchange. Wider terraces weren't tried. "], "meanings": "An adsorption energy is from the clean slab and the free atom, and is negative where the atom binds. The terrace's hop runs along the step, between the first and second rows behind the edge's own. A barrier for descending counts from the lowest site at the brink, or from the terrace's if the brink has none. An Ehrlich–Schwoebel barrier is the descent's saddle less that of the terrace's hop. In an exchange the adatom takes the place of an atom of the edge, and pushes it out to the step's foot. Exchange on the terrace and along the foot isn't covered, though on some (100) faces it is the terrace's easier move.", "doubts": ["Some of these results are doubtful; see the notes after them."], "energies_eV": {"adsorption energy in the rearranged structure": {"r²SCAN+rVV10": -3.88, "PBEsol": -5.114, "RPBE": -4.148}}, "not_found": ["r²SCAN+rVV10 has no barrier for hopping on the terrace, as its search found no stable site or no path for that.", "r²SCAN+rVV10 has no barrier for hopping along the step's foot, as its search found no stable site or no path for that.", "r²SCAN+rVV10 has no barrier for descending by a hop, as its search found no stable site or no path for that."], "agreement_between_methods": ["They agree on the sign of each energy that more than one of them gives."], "sites_and_saddles_in_r²SCAN+rVV10": {"rearranged structure": {"nearest_neighbours_A": "1 Zn at 2.43, 1 Zn at 2.55, 1 Zn at 2.56, 1 Zn at 2.59, 1 Zn at 2.67, 2 Zn at 2.69, 1 Zn at 2.75, 1 Zn at 2.83, 1 Zn at 2.85", "distance_beyond_the_edge's_row_A": 0.05, "height_over_the_edge's_row_A": -0.36, "most_displaced_atom_of_the_slab": "Zn, by 2.26 Å, with its neighbours 1 Mo at 2.43 Å", "adatom's_Bader_charge_e": 0.1, "adatom's_Hirshfeld_moment_muB": 0.0, "change_in_the_work_function_eV": -0.32, "atoms_around_the_adatom_A": "Mo 0.00 0.00 0.00; Zn 0.08 -0.26 2.41; Zn 0.48 1.35 -2.11; Zn 0.72 -2.45 0.13; Zn -1.02 2.36 0.29; Zn -0.80 -1.04 -2.32; Zn -2.60 0.02 0.71; Zn 2.60 0.06 0.70; Zn 1.53 2.28 0.08; Zn 1.77 -1.04 -1.95; Zn -1.79 -2.21 -0.12; Zn -2.08 1.12 -1.74; Zn 3.09 1.23 -1.90; Zn 3.35 -2.28 -0.04"}}, "clean_surface": {"work_function_eV": {"r²SCAN+rVV10": 4.28, "PBEsol": 4.26, "RPBE": 3.95}}, "free_atom": {"moment_muB": {"r²SCAN+rVV10": 6.0, "PBEsol": 6.0, "RPBE": 6.0}}, "notes_on_the_results": {"doubts": ["At the rearranged structure an atom far from the adatom has moved by 1.1 Å, so its energy probably depends on the cell's size."]}, "run_times": ["r²SCAN+rVV10 relaxation of a bulk metal in the DFT code (2 atoms): 10 s on 8 vCPUs (AMD EPYC).", "r²SCAN+rVV10 relaxation of a clean slab (108 atoms): 412 s on 16 vCPUs (AMD EPYC).", "search for sites and paths on the learned potential PET-MAD-S v1.6.0 (109 atoms): 274 s on 8 vCPUs (AMD EPYC).", "r²SCAN+rVV10 single points that steer the search in the DFT code, 2 runs (109 atoms): 11 to 22 s each on one H100.", "search for sites and paths on the learned potential PET-MAD-S v1.6.0, corrected to the DFT points so far (109 atoms): 153 s on 8 vCPUs (AMD EPYC).", "search for sites and paths on the learned potential PET-OMAD-S v1.0.0, corrected to the DFT points so far, 2 runs (109 atoms): 63 to 95 s each on 8 vCPUs (AMD EPYC).", "r²SCAN+rVV10 points that settle a minimum, and its search for lower states, in the DFT code (109 atoms): 37 s on one H100.", "r²SCAN+rVV10 single point of a clean slab, with the search for lower states, in the DFT code (108 atoms): 334 s on 16 vCPUs (AMD EPYC).", "r²SCAN+rVV10 states of a free atom in the DFT code (1 atoms): 25 s on 8 vCPUs (AMD EPYC).", "PBEsol relaxation of a bulk metal in the DFT code (2 atoms): 8 s on 8 vCPUs (AMD EPYC).", "PBEsol relaxation of a clean slab, 2 runs (108 atoms): 30 to 215 s each on 16 vCPUs (AMD EPYC).", "PBEsol single point of a clean slab, with the search for lower states, in the DFT code (108 atoms): 244 s on 16 vCPUs (AMD EPYC).", "PBEsol states of a free atom in the DFT code (1 atoms): 10 s on 8 vCPUs (AMD EPYC).", "PBEsol points that settle a minimum, and its search for lower states, in the DFT code (109 atoms): 46 s on one H100.", "RPBE relaxation of a bulk metal in the DFT code (2 atoms): 8 s on 8 vCPUs (AMD EPYC).", "RPBE relaxation of a clean slab, 2 runs (108 atoms): 67 to 287 s each on 16 vCPUs (AMD EPYC).", "RPBE single point of a clean slab, with the search for lower states, in the DFT code (108 atoms): 259 s on 16 vCPUs (AMD EPYC).", "RPBE states of a free atom in the DFT code (1 atoms): 9 s on 8 vCPUs (AMD EPYC).", "RPBE points that settle a minimum, and its search for lower states, in the DFT code (109 atoms): 41 s on one H100."]}